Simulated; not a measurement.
{"formula": "LiCuPu2O8", "space_group": "Cmmm", "property": "band gap", "method": {"name": "HSE06, without phonons or spin–orbit coupling", "program": "dft", "known_error": "We have no test on such magnets, and in our tests on four magnetic dioxides of actinides HSE06 missed the measured gap by 0.3 eV on average."}, "notes": ["Whether the gap is direct is judged in the zone of the magnetic cell, which is twice as large as the crystal's primitive cell and folds its bands.", "HSE06 can hold up moments and open a false gap in a compound of more than divalent copper that is really a metal.", "HSE06 with spin–orbit coupling isn't set up here for magnets.", "Spin–orbit coupling, which is left out, splits a partly filled f shell, and may change this gap markedly.", "The remaining notes are on the crystal's structure and ground state.", "A partly filled 5f shell has several states in r²SCAN, and a calculation can end in one that is up to 0.1 eV per atom above the lowest, with another gap and another ranking of the magnetic orders.", "r²SCAN puts the filled 5f levels of plutonium too high and the empty ones too low, which can close a gap.", "Without a U, r²SCAN can turn an insulating oxide or halide with moments into a metal.", "r²SCAN can give a metal moments that are too large, or that the real one lacks, and can choose the wrong order."], "caution": "The crystal's structure or ground state is in some doubt; see the notes after the results.", "structure": {"cell": {"a": 6.386, "b": 6.474, "c": 6.913}, "sites": [["Li", "2a", 0, 0, 0], ["Cu", "2d", 0, 0, 0.5], ["Pu", "4l", 0, 0.5, 0.2472], ["O", "4g", 0.3045, 0, 0], ["O", "4h", 0.2938, 0, 0.5], ["O", "8n", 0, 0.2155, 0.2519]], "relaxed_in": "r²SCAN", "starting_structure": "a calculated one from the Alexandria database"}, "values": {"band_gap_eV": 0.39, "gap_type": "indirect", "least_direct_gap_eV": 0.47, "band_gap_with_spin_orbit_eV": null}, "ground_state": {"method": "r²SCAN", "program": "dft", "energy_above_hull_meV_per_atom": 70, "band_gap_eV": 0.0, "band_gap_with_spin_orbit_eV": 0.0, "magnetic_order": "antiferromagnetic"}, "notes_on_the_results": {"notes": ["The remaining notes are on the crystal's structure and ground state.", "The ground state's moments on plutonium are the spins alone, without the orbital moments that spin–orbit coupling brings. The real moments on plutonium, and their order, may be quite different, or they may vanish."]}, "run_times": {"this_property": ["HSE06 single point with band energies, 3 runs (24 atoms, 54 k-points, spin-polarised): from 12 min to 21 min (both of those: bands at 11 k-points) on 16 vCPUs (Intel Xeon), summing to 46 min.", "PBEsol+U single point, 4 runs (24 atoms, 3×3×3 k-mesh, spin-polarised): 16 to 49 s each on 4 vCPUs (Intel Xeon), summing to 2.1 min.", "PBEsol+U search for the lowest filling of the orbitals (24 atoms, 3×3×3 k-mesh, spin-polarised, light settings): 2.8 min on 4 vCPUs (Intel Xeon).", "Together these used 13 vCPU-hours."]}}